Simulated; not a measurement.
{"formula": "La2IrAuGa", "space_group": "P2_1/m", "property": "Mössbauer parameters", "of": {"nucleus": "193Ir"}, "method": {"name": "r²SCAN", "program": "dft", "known_error": "These runs use's own PAW data, which differ from the ground state's."}, "notes": ["Spin–orbit coupling is left out, which can move the gradients at and beside Ir and Au. In our tests it moved some heavy elements' by next to nothing, and Bi's in Bi₂Se₃ by over half.", "Where the asymmetry is near 1, the signs and Vzz's axis say little."], "structure": {"cell": {"a": 7.552, "b": 4.412, "c": 7.743, "beta": 109.91}, "sites": [["La", "2e", 0.1284, 0.25, 0.3551], ["La", "2e", 0.2818, 0.25, 0.953], ["Ir", "2e", 0.8718, 0.25, 0.8944], ["Au", "2e", 0.6677, 0.25, 0.3393], ["Ga", "2e", 0.5468, 0.25, 0.6661]], "relaxed_in": "r²SCAN", "starting_structure": "a calculated one from the Alexandria database"}, "values": {"sites": {"Ir": {"isomer_shift_mm_per_s": 2.02, "quadrupole_splitting_mm_per_s": -5.39, "Vzz_1e21_V_per_m2": -30.7, "asymmetry": 0.95, "Vzz_axis": "towards a neighbouring Ga"}}}, "ground_state": {"method": "r²SCAN", "program": "dft", "energy_above_hull_meV_per_atom": 73, "magnetic_order": "none"}, "notes_on_the_results": {"notes": ["The parameters are for atoms at rest. Velocities are for the γ ray of 73 keV. The splitting has the sign of eQVzz, for the ground level's tabulated quadrupole moment Q of +751 mb (Stone, IAEA, INDC(NDS)-0833, 2021).", "By Löwdin's projections in the DFT code, Ir's d orbitals hold 8.07 electrons, and dxy + dx²−y² − (dxz + dyz)/2 − dz² is +0.05, with z along the axis of Vzz. These counts move charge from anions to cations, so they compare only between sites with like neighbours, and to about 0.03 electron. A positive imbalance makes Vzz more positive, but uneven p orbitals, which aren't counted, often outweigh it.", "The isomer shift is against Ir metal, from the density at the nucleus by a straight line that is fitted to the measured shifts of 7 sites. So few sites make the known error itself unsure, and five of them are complex ions, which we calculated in salts of our own choice."]}, "run_times": {"this_property": ["r²SCAN single point with electric field gradients (10 atoms, 1,760 k-points): 67 s on 16 vCPUs (Intel Xeon).", "r²SCAN single point with electric field gradients on a coarser k-mesh as a check (10 atoms, 840 k-points): 3.8 min on 4 vCPUs (Intel Xeon).", "r²SCAN single point (10 atoms, 384 k-points): 17 s on 16 vCPUs (AMD EPYC).", "Together these used 38 vCPU-minutes."]}}